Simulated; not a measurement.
{"formula": "BaCu2Ge3O9·H2O", "space_group": "Cmcm", "property": "band gap and magnetic moments under pressure", "method": {"name": "r²SCAN, from cells of slightly less and more volume with the shape and atoms relaxed, at 0 K", "program": "dft", "known_error": "In our tests of r²SCAN on nine mostly stiff crystals without moments, the gap's dE/d ln V was on average 1.0 eV from the measured one and its dE/dP 7 meV per GPa, though a soft crystal's error per GPa can be many times that, and those tests say nothing of a magnet's slopes."}, "notes": ["The remaining notes are on the crystal's structure and ground state.", "A non-collinear magnetic order, of which none was calculated, may be lower.", "r²SCAN can choose the wrong magnetic order, or give one to a crystal that really has none."], "caution": "Some of these results are doubtful; see the notes after them.", "structure": {"cell": {"a": 5.59, "b": 11.025, "c": 13.626}, "sites": [["Ba", "4c", 0, 0.1681, 0.25], ["Cu", "8d", 0.25, 0.25, 0], ["Ge", "4a", 0, 0, 0], ["Ge", "8f", 0, 0.4708, 0.1229], ["O", "4c", 0, 0.4458, 0.25], ["O", "4c", 0, 0.7588, 0.25], ["O", "8f", 0, 0.1523, 0.556], ["O", "8f", 0, 0.3187, 0.0845], ["O", "16h", 0.2418, 0.0531, 0.0934], ["H", "8f", 0, 0.1903, 0.6906]], "relaxed_in": "r²SCAN", "starting_structure": "a calculated one from the Materials Project"}, "values": {"gap_slope_with_pressure_meV_per_GPa": 10.0, "gap_slope_with_log_volume_eV": -0.92, "least_direct_gap_slope_with_log_volume_eV": 3.05, "log_moment_slope_with_log_volume": 0.05, "hydrostatic_bulk_modulus_GPa": 92.3}, "ground_state": {"method": "r²SCAN", "program": "dft", "energy_above_hull_meV_per_atom": 0, "band_gap_eV": 1.42, "magnetic_order": "ferromagnetic", "kind_of_order_is_decided_in_this_method": false}, "notes_on_the_results": {"notes": ["With 2% less and more volume (steps of 0.02 in ln V), and the shape and atoms relaxed, in the same magnetic order, the pressure changes by +1.96 and −1.73 GPa, which is a bulk modulus of 92.3 GPa. Each 1% of volume changes a by 0.18%, b by 0.56% and c by 0.26%.", "The r²SCAN gap changes by +18 meV when squeezed and by −19 meV when stretched, so dE/d ln V is −0.92 eV and dE/dP is 10.0 meV per GPa.", "The least direct gap changes by −63 meV when squeezed and by +59 meV when stretched, so its dE/d ln V is 3.05 eV and its dE/dP is −33.1 meV per GPa.", "The integral of the spin density's size, which is 0.12 μB per atom, changes by −0.11% when squeezed and by +0.11% when stretched, so d ln m/d ln V is 0.05. The net moment doesn't change.", "A slope of under 1 eV in the volume is within the method's error, so even its sign is unsure.", "The remaining notes are on the crystal's structure and ground state.", "The magnetic order is undecided, since the lowest states are too close to rank with confidence.", "Without a U, the gap in r²SCAN of a compound with moments on an open d shell can be several times too narrow."]}, "run_times": {"this_property": ["r²SCAN relaxation in a fixed cell, 8 runs (36 atoms, 147 k-points, spin-polarised): from 46 s (2 steps) to 74 s (4 steps) on 16 vCPUs, summing to 8.4 min.", "r²SCAN single point with band energies, 3 runs (36 atoms, 147 k-points, spin-polarised): from 50 s (bands at 56 k-points) to 79 s (bands at 55 k-points) on 16 vCPUs, summing to 3.0 min.", "Together these used 3.1 vCPU-hours."]}}